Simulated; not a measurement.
{"formula": "Nb8Mn", "space_group": "I4/mmm", "property": "vacancy", "of": {"defect": "Nb vacancy", "site": ["Nb", "8i", 0.3293, 0, 0], "ends_as": "Mn on Nb's site beside a vacancy of Mn", "charge": 0}, "method": {"name": "r²SCAN supercell, relaxed in a fixed cell", "program": "dft", "known_error": "In 25 pure metals the vacancy's energy was 0.3 eV from the measured one on average and up to 1.1 eV off; no alloy or metallic compound was checked, and of magnetic compounds only two oxides, whose O vacancies were 0.3 and 0.9 eV too high."}, "notes": ["It is in a ferromagnetic supercell of 54 atoms that repeats every 9.8 Å.", "An element's sites are numbered in the order in which the structure lists them.", "The remaining notes are on the crystal's structure and ground state.", "r²SCAN can give a metal moments that are too large, or that the real one lacks, and can choose the wrong order."], "caution": "Some of these results are doubtful; see the notes after them.", "values": {"formation_energy_with_its_atom_put_in_its_element_eV": 2.23, "the_same_with_no_atom_moved_eV": 3.28, "element_as": "bcc Nb (space group Im-3m)", "change_of_net_moment_muB": -3.2}, "structure": {"cell": {"a": 9.755, "c": 3.317}, "sites": [["Nb", "8h", 0.3352, 0.3352, 0], ["Nb", "8i", 0.3293, 0, 0], ["Mn", "2a", 0, 0, 0]], "relaxed_in": "r²SCAN", "starting_structure": "a calculated one from the Alexandria database"}, "ground_state": {"method": "r²SCAN", "program": "dft", "energy_above_hull_meV_per_atom": 26, "magnetic_order": "ferromagnetic"}, "notes_on_the_results": {"notes": ["Of the sites that DFT relaxed, the cheapest is Nb2.", "Relaxing moves the nearest atoms: 13 Nb by between 0.12 Å inwards and 0.03 Å outwards; 1 Mn by 3.09 Å inwards. One Mn atom moves into the empty site and leaves its own, so the defect is an antisite beside a vacancy of Mn. The distances that shorten by 0.4 Å or more, to under 3.6 Å, are 4 Mn–Nb from 5.41 to 2.84 Å, 1 Mn–Nb from 6.54 to 3.09 Å and 4 Mn–Nb from 4.62 to 3.24 Å.", "A learned potential (PET-OMat) gave DFT its first guesses, and found no other low minimum by pushing the atoms around this vacancy. The potential also relaxed nearby atoms of other elements into the empty site. Only its lowest result was a further starting structure for DFT, with one Mn moved in from 3.2 Å away. That led to the lowest form. A form with the site still empty could persist behind a barrier, which wasn't calculated. Such a starting structure might lower another site too. Such a search can miss a still lower form. Also relaxed: Nb1, 0.57 eV higher (its largest move is Nb's 0.11 Å); Nb2 from its first guess, 0.66 eV higher (its largest move is Nb's 0.14 Å). Part of that comparison is only on the relaxation's coarser k-points.", "The crystal lies above a mixture that has elemental Nb, so Nb's chemical potential in it may be above the element's, which would raise the energy by as much."]}, "run_times": {"this_property": ["The learned potential PET-OMat, relaxations of a supercell with a vacancy (53 atoms, 2 defect positions): 26 s on 16 vCPUs (Intel Xeon).", "r²SCAN relaxation in a fixed cell, 2 runs (53 atoms, 3×3×3 k-mesh, spin-polarised): 69 s (5 steps) and 2.9 min (6 steps) on 16 vCPUs.", "r²SCAN single point, 4 runs (spin-polarised): from 48 s (53 atoms, 3×3×3 k-mesh) to 2.8 min (53 atoms, 150 k-points) on 16 vCPUs, summing to 7.7 min.", "r²SCAN single point (9 atoms, 162 k-points, spin-polarised): 26 s on 4 vCPUs (Intel Xeon).", "r²SCAN relaxation in a fixed cell, 3 runs (3×3×3 k-mesh, spin-polarised): from 2.4 min (53 atoms, 4 steps) to 6.4 min (54 atoms, 5 steps) on 16 vCPUs (Intel Xeon), summing to 12 min.", "r²SCAN single point, 2 runs (53 atoms, 3×3×3 k-mesh, spin-polarised): 5.8 to 15 min each on 4 vCPUs (Intel Xeon).", "r²SCAN single point (53 atoms, 150 k-points, spin-polarised): 14 min on 16 vCPUs (Intel Xeon).", "Together these used 12 vCPU-hours.", "Its runs, timed or not, include those on the perfect crystal, but not any shared ones behind its element's energy.", "Besides those, the learned potential PET-OMat, relaxations with an atom of another element moved into the empty site: 8 min on 16 vCPUs (AMD EPYC), for 64 vacancies at once."]}}